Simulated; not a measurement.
{"formula": "ScNiB3", "space_group": "Cmcm", "property": "electric field gradients and quadrupole couplings", "method": {"name": "r²SCAN", "program": "our DFT code", "known_error": "In our tests on 74 crystals, 83 quadrupole couplings of various elements lay typically 10% from the measured ones, and within 25% four times in five, though small ones can be far off."}, "notes": ["The gradients are for atoms at rest. Vzz is the tensor's principal value of largest size. A coupling is the size of eQVzz/h, for the isotope's tabulated quadrupole moment Q (Stone, IAEA, INDC(NDS)-0833, 2021). A site's number counts its element's sites in the structure's order.", "The gradient at Ni is less sure than the known error says. In our repeats of gradients over 0.3 × 10²¹ V/m² that passed our other checks, our DFT code's and VASP's sizes differed by over a quarter at 17 of 48 sites of Ni and 12 of 44 of Ir, against 4% of all others."], "caution": "Some of these results are doubtful; see the notes after them.", "values": {"sites": {"Sc": {"Vzz_1e21_V_per_m2": -1.18, "asymmetry": 0.16, "isotope": "45Sc", "quadrupole_coupling_size_MHz": 6.28, "highest_NQR_line_MHz": 1.34}, "Ni": {"Vzz_1e21_V_per_m2": 2.8, "asymmetry": 0.53, "isotope": "61Ni", "quadrupole_coupling_size_MHz": 11.0, "highest_NQR_line_MHz": 5.73}, "B1": {"Vzz_1e21_V_per_m2": -0.83, "asymmetry": 0.32, "Vzz_axis": "along c", "isotope": "11B", "quadrupole_coupling_size_MHz": 0.817, "highest_NQR_line_MHz": 0.416}, "B2": {"Vzz_1e21_V_per_m2": -0.19, "asymmetry": 0.24, "Vzz_axis": "along c", "isotope": "11B", "quadrupole_coupling_size_MHz": 0.191, "highest_NQR_line_MHz": 0.097}, "B3": {"Vzz_1e21_V_per_m2": 1.17, "asymmetry": 0.11, "Vzz_axis": "along a", "isotope": "11B", "quadrupole_coupling_size_MHz": 1.15, "highest_NQR_line_MHz": 0.575}}}, "structure": {"cell": {"a": 3.342, "b": 17.788, "c": 3.077}, "sites": [["Sc", "4c", 0, 0.0765, 0.25], ["Ni", "4c", 0, 0.7908, 0.25], ["B", "4c", 0, 0.3714, 0.25], ["B", "4c", 0, 0.4747, 0.25], ["B", "4c", 0, 0.678, 0.25]], "relaxed_in": "r²SCAN", "starting_structure": "a calculated one from the Alexandria database"}, "ground_state": {"method": "r²SCAN", "program": "our DFT code", "energy_above_hull_meV_per_atom": 64, "magnetic_order": "none"}, "notes_on_the_results": {"notes": ["By Löwdin's projections, B1's p orbital along the axis of Vzz holds 0.92 electrons, and the two across it 0.89 each on average; B2's p orbital along the axis of Vzz holds 0.87 electrons, and the two across it 0.90 each on average; B3's p orbital along the axis of Vzz holds 0.84 electrons, and the two across it 0.93 each on average. These counts move charge from anions to cations, so they compare only between sites with like neighbours, and to about 0.03 electron. In our tests an imbalance of under 0.2 electron followed the gradient poorly.", "At Sc and Ni, a coarser mesh of k-points may change the gradient by up to a quarter, or by 0.04 × 10²¹ V/m² where it is small."]}, "run_times": {"this_property": ["Our DFT code, r²SCAN single point with electric field gradients, 2 runs (10 atoms): 10 s (2,160 k-points) and 16 s (4,250 k-points) on 16 vCPUs (AMD EPYC).", "Our DFT code, r²SCAN single point (10 atoms, 960 k-points): 26 s on 4 vCPUs (AMD EPYC).", "Together these used 8.7 vCPU-minutes."]}}